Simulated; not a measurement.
{"formula": "Au6Zn2In", "space_group": "C2/m", "property": "optical response and colour of a metal", "method": {"name": "r²SCAN", "program": "dft", "known_error": "In our tests on 21 metals, its reflectance near 633 nm missed the measured one by 4 percentage points in the median, but by 19 to 28 in copper, TiN and AuAl₂, and in an earlier test by 38 in VN."}, "notes": ["The spectrum is that of independent particles, without local fields or spin–orbit coupling. The free electrons' damping isn't calculated, but taken as 0.1 eV. The transitions between bands are smeared by 0.1 eV, and their lifetimes, which would smooth peaks and dips, are left out.", "A reflectance is a flat surface's at normal incidence, and the colour is that of its mirror reflection in daylight. They and ε are means over polarisations. The film is free-standing and has that mean ε, and the sunlight is AM1.5G. The sphere is far smaller than the wavelength, and a value for a range is a mean over photon energy.", "r²SCAN puts the filled d bands of Au too high, so any transitions from them begin too low, in a true metal by some tenths of an eV.", "The lowest plasmon is taken as the first energy at which ε₁ rises through zero with an ε₂ under 2, or under 5 if that zero is sharp."], "structure": {"cell": {"a": 4.659, "b": 14.323, "c": 5.278, "beta": 116.31}, "sites": [["Au", "4i", 0.3346, 0, 0.1726], ["Au", "8j", 0.1515, 0.3216, 0.3006], ["Zn", "4g", 0, 0.159, 0], ["In", "2c", 0, 0, 0.5]], "relaxed_in": "r²SCAN", "starting_structure": "a calculated one from the Alexandria database"}, "values": {"unscreened_plasma_energy_of_free_electrons_eV": 7.13, "least_unscreened_plasma_energy_over_polarisations_eV": 6.27, "polarisation_of_plasmon_and_onset": "in the direction in which the crystal conducts best", "lowest_plasmon_eV": null, "interband_onset_eV": null, "reflectance_percent": {"450 nm": 67, "550 nm": 69, "633 nm": 73, "650 nm": 74}, "permittivity_at_633_nm": {"ε1": -16, "ε2": 16}, "interband_ε2": {"0.5 eV": 99, "0.75 eV": 49, "1 eV": 33, "1.25 eV": 28, "1.5 eV": 20, "2 eV": 15, "3 eV": 8.5, "5 eV": 4.2}, "plasmonic_quality_−ε1/ε2_at_633_nm": 1.0, "colour_CIELAB": {"L*": 87, "a*": 0, "b*": 3, "C*": 3}, "sunlight_absorbed_by_an_opaque_piece_percent": 23, "daylight_through_a_10_nm_film_percent": 26, "width_of_hyperbolic_range_eV": 0.0, "absorption_of_a_small_sphere_in_water_um2_per_um3": {"400 to 700 nm": 17, "700 to 1350 nm": 2.7}, "mean_interband_ε2_from_800_to_2500_nm": 40}, "ground_state": {"method": "r²SCAN", "program": "dft", "energy_above_hull_meV_per_atom": 32, "magnetic_order": "none"}, "notes_on_the_results": {"notes": ["The free electrons' plasma energy is 7.13 eV (7.6 perpendicular to the bc plane, 7.4 along c and 6.3 along b). The plasmon is given for light polarised in the direction in which the crystal conducts best. That polarisation's ε₁ first rises through zero at 9.88 eV, but with an ε₂ of 2.4 that is too damped to count as a plasmon. With such a loss a zero counts only if its width is under a fifth of its energy, and this one's width is 7.92 eV. That polarisation has no plasmon up to 22 eV.", "For light polarised in the direction in which the crystal conducts best, the ε₂ of the transitions between bands is already over 1 at 0.3 eV, the lowest energy that is looked at, so no onset is given.", "At 633 nm, by axis, ε is −22 + 15i along c, −16 + 21i along b and −10 + 11i perpendicular to the bc plane. Depending on the polarisation, the reflectance runs from 68 to 80%, a contrast of 12 points.", "The absorption of a small sphere of it in water has no strong, clear peak between 0.5 and 5 eV, but rises to 91 μm² per μm³ by 5 eV. The sphere's plasmon needs ε₁ near −3.5 and a small ε₂.", "From 5.68 eV to 6.19 eV, ε₁ is negative for one polarisation and positive for another. But to count as hyperbolic it has to be larger in size than ε₂ in both, and no such range is 0.05 eV wide. Within that stretch it comes nearest at 5.96 eV, where ε is −0.36 + 4.2i at 45° from c and 0.26 + 4.5i at 19° from a."]}, "run_times": {"this_property": ["r²SCAN single point with independent-particle optics (9 atoms, 375 k-points, 124 bands, k·p interpolation between the k-points): 3.3 min on 4 vCPUs (AMD EPYC)."]}}